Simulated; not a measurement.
{"formula": "NiSc2B4O10", "space_group": "P2_1/c", "property": "band gap", "method": {"name": "HSE06, without phonons or spin–orbit coupling", "program": "dft", "known_error": "In our tests on 44 magnetic insulators of 3d metals, HSE06 missed the measured gap, mostly an edge of absorption, by 0.7 eV on average, and was usually too wide."}, "notes": ["The least direct gap is taken within one spin.", "HSE06's band edges were sought on its k-mesh, at points where the ground state's bands lie at or near their edges, and where its own levels pointed to a narrower gap. So a place that symmetry doesn't fix is usually taken from those bands, and is only rough.", "Excitations within a partly filled d shell can absorb light far below this gap.", "Coordinates of k are in the reciprocal axes of the conventional cell.", "The remaining notes are on the crystal's structure and ground state.", "r²SCAN+U can choose the wrong magnetic order, or give one to a crystal that really has none."], "caution": "The crystal's structure or ground state is in some doubt; see the notes after the results.", "structure": {"cell": {"a": 4.402, "b": 7.004, "c": 9.156, "beta": 90.37}, "sites": [["Ni", "2a", 0, 0, 0], ["Sc", "4e", 0.0013, 0.0944, 0.3392], ["B", "4e", 0.462, 0.5935, 0.6681], ["B", "4e", 0.472, 0.2293, 0.58], ["O", "4e", 0.217, 0.0939, 0.8261], ["O", "4e", 0.2391, 0.1009, 0.5331], ["O", "4e", 0.317, 0.0986, 0.1451], ["O", "4e", 0.3185, 0.6616, 0.8041], ["O", "4e", 0.3325, 0.7121, 0.5459]], "relaxed_in": "r²SCAN+U (U = 2.4 eV on Ni)", "starting_structure": "a guess, made by putting other elements into another crystal's structure, and relaxing or resizing it with learned potentials"}, "values": {"band_gap_eV": 5.14, "gap_type": "between opposite spins", "valence_top_at": "zone-boundary point k = (0.5, 0, 0)", "conduction_bottom_at": "Γ", "least_direct_gap_eV": 5.58, "least_direct_gap_at": "near k = (0, 0.13, 0)", "sizes_of_the_largest_moments_within_atomic_spheres_μB": {"Ni": 1.68}}, "ground_state": {"method": "r²SCAN+U", "program": "dft", "energy_above_hull_meV_per_atom": 0, "band_gap_eV": 3.8, "magnetic_order": "ferromagnetic", "kind_of_order_is_decided_in_this_method": false}, "notes_on_the_results": {"notes": ["The valence top is in the majority spin, and the conduction bottom in the other.", "The remaining notes are on the crystal's structure and ground state.", "The magnetic order is undecided, since the lowest states are too close to rank with confidence.", "The gap depends on the order: in r²SCAN+U and on the same k-points, another state, with opposed spins and no net moment, has a gap that is 0.13 eV wider."]}, "run_times": {"this_property": ["HSE06 single point with band energies (34 atoms, 24 k-points, bands at 5 k-points, spin-polarised): 46 s on 16 vCPUs (AMD EPYC)."]}}